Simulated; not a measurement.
{"formula": "Ti4SnTe8", "space_group": "F-43m", "property": "relaxed structure and formation energy", "method": {"name": "r²SCAN+rVV10", "program": "dft", "known_error": "On compounds with a large volume per atom in our tests, it missed measured formation enthalpies by 0.06 eV per atom and volumes by 1.7% on average. Its competing phases and elements may have used any of our builds. Put on one zero, their energies agreed within 0.13 meV per atom in nine of ten, but about one magnetic run in fifty ended in another state."}, "notes": ["A learned potential took the relaxation's first steps, and DFT finished it. No distortion of lower symmetry was looked for, except any that an order of spins or orbitals brings, so the crystal may be unstable against one.", "The values with spin–orbit coupling rest on a further run, with no atom moved and the spins started along c. All the others leave it out.", "The hull is built from a list of measured and predicted phases of these elements, in the same method. Most of those were relaxed by a learned potential and then loosely by DFT, which in a few left the potential's cell as it was.", "In our tests the cohesive energies of 22 transition metals missed by 0.4 eV per atom on average, and a compound carries its elements' errors in proportion.", "The states at the Fermi level are averaged over about 0.1 eV.", "A label such as Te1 counts that element's sites, in the structure's order.", "The formation energy is relative to ω-Ti (lower in r²SCAN+rVV10 than its usual form), grey Sn and trigonal Te.", "Our list of phases has no other structure of this formula, so none was compared.", "r²SCAN+rVV10 can give a metal moments that are too large, or that the real one lacks, and can choose the wrong order."], "caution": "Some of these results are doubtful; see the notes after them.", "structure": {"cell": {"a": 11.419}, "sites": [["Ti", "16e", 0.3941, 0.3941, 0.3941], ["Sn", "4a", 0, 0, 0], ["Te", "16e", 0.1411, 0.1411, 0.1411], ["Te", "16e", 0.6298, 0.6298, 0.6298]], "relaxed_in": "r²SCAN+rVV10", "before_relaxation": {"source": "a calculated one from the Alexandria database", "space_group": "F-43m", "cell": {"a": 11.459}, "sites": [["Ti", "16e", 0.3963, 0.3963, 0.3963], ["Sn", "4a", 0, 0, 0], ["Te", "16e", 0.1425, 0.1425, 0.1425], ["Te", "16e", 0.631, 0.631, 0.631]]}}, "values": {"formation_energy_eV_per_atom": -0.716, "energy_above_hull_meV_per_atom": 50, "cohesive_energy_eV_per_atom": 4.04, "band_gap_eV": 0.0, "states_at_fermi_level_per_eV_per_atom": 0.44, "unenhanced_sommerfeld_coefficient_mJ_per_K2_per_mol_of_atoms": 1.04, "density_g_per_cm3": 5.94, "volume_Å3_per_atom": 28.64, "magnetic_order": "antiferromagnetic", "kind_of_order_is_decided_in_this_method": false, "net_moment_μB_per_formula_unit": 0.0, "formation_energy_with_spin_orbit_eV_per_atom": -0.709, "band_gap_with_spin_orbit_eV": 0.0, "states_at_fermi_level_with_spin_orbit_per_eV_per_atom": 0.44, "dimensions_of_bonding": 3, "is_polar": false, "nearest_neighbours_Å": {"Ti–Te": 2.72, "Sn–Te": 2.79}, "neighbours": {"Ti": "6 Te (3 at 2.72 and 3 at 2.94 Å) and 3 Ti at 3.42 Å [TiTe₆ octahedron, angles 73 to 101°]", "Sn": "4 Te at 2.79 Å [SnTe₄ tetrahedron]", "Te1": "1 Sn at 2.79 Å and 3 Ti at 2.94 Å", "Te2": "3 Ti at 2.72 Å"}, "lowest_mixture_of_other_formulas": [{"formula": "TiTe2", "space_group": "P-3m1", "share_of_atoms": 0.923, "formation_energy_eV_per_atom": -0.83, "structure_is_from": "the Materials Project"}, {"formula": "Sn", "share_of_atoms": 0.077}], "energy_above_that_mixture_meV_per_atom": 50}, "notes_on_the_results": {"notes": ["Through its 6 Te, Ti shares edges with 6 Ti, and corners with 3 Sn. Through its 4 Te, Sn shares corners with 12 Ti.", "The magnetic order is undecided, since the lowest states are too close to rank with confidence.", "In its magnetic order, a distortion strains the crystal by up to 0.2% and shifts atoms by up to 0.04 Å, which is averaged out in the structure that is given. Before that averaging, Ti has 6 Te at 2.71 to 2.95 Å."]}, "run_times": {"relaxation_and_ground_state": ["The learned potential PET-MAD, first guess at the structure, which DFT may not use (13 atoms): 14 s on 4 vCPUs (AMD EPYC).", "r²SCAN+rVV10 single point, 11 runs (13 atoms): from 11 s to 53 s (both of those: 3×3×3 k-mesh, spin-polarised, light settings) on 4 vCPUs, summing to 4.4 min.", "r²SCAN+rVV10 single point, 4 runs (spin-polarised): from 20 s (13 atoms, 6×6×6 k-mesh) to 1.7 min (26 atoms, 108 k-points) on 16 vCPUs (Intel Xeon), summing to 3.0 min.", "r²SCAN+rVV10 relaxation, 2 runs (spin-polarised): 29 s (13 atoms, 5×5×5 k-mesh, 5 steps) and 62 s (26 atoms, 64 k-points, 6 steps) on 16 vCPUs (Intel Xeon).", "r²SCAN+rVV10 single point, 3 runs (spin-polarised, light settings): from 19 s (13 atoms, 5×5×5 k-mesh) to 29 s (26 atoms, 54 k-points) on 16 vCPUs (AMD EPYC), summing to 72 s.", "r²SCAN+rVV10 single point, 2 runs (13 atoms, 3×3×3 k-mesh, spin-polarised, light settings): 54 s to 1.8 min each on 4 vCPUs.", "r²SCAN+rVV10 single point with band energies (26 atoms, 108 k-points, bands at 39 k-points, spin-polarised): 46 s on 16 vCPUs (AMD EPYC).", "r²SCAN+rVV10 single point with density of states (26 atoms, 32 k-points, 256-point k-mesh for the density of states, spin-polarised): 57 s on 16 vCPUs (Intel Xeon).", "r²SCAN+rVV10+SOC single point with density of states (26 atoms, 32 k-points, 256-point k-mesh for the density of states): 3.0 min on 16 vCPUs (Intel Xeon).", "Together these used 3.3 vCPU-hours."]}}